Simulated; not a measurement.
{"formula": "Cs3Rb2PuF9", "space_group": "P-3m1", "property": "refractive index and optical absorption", "method": {"name": "r²SCAN by independent particles, moved to HSE06's gap, without excitons, local fields, phonons or spin–orbit coupling", "program": "dft", "known_error": "We have no test on magnets, and in our tests on 54 other crystals with direct gaps over 1.2 eV, it missed the refractive index measured below the gap by 3% on average."}, "notes": ["Spin–orbit coupling, which is left out, splits a partly filled f shell, and may change the gap and this spectrum markedly.", "The onsets share the error of HSE06's gap. We have no test on such magnets, and in our tests on four magnetic dioxides of actinides HSE06 missed the measured gap by 0.3 eV on average.", "The remaining notes are on the crystal's structure and ground state.", "A partly filled 5f shell has several states in r²SCAN, and a calculation can end in one that is up to 0.1 eV per atom above the lowest, with another gap and another ranking of the magnetic orders.", "r²SCAN puts the filled 5f levels of plutonium too high and the empty ones too low, so the real gap may be much wider than r²SCAN's, as it was by 1.5 to 2 eV in our tests of three dioxides.", "r²SCAN can choose the wrong magnetic order, or give one to a crystal that really has none."], "caution": "Some of these results are doubtful; see the notes after them.", "values": {"refractive_index_at_long_wavelengths": 1.43, "electronic_permittivity": 2.05, "refractive_index_at_589_nm": 1.44, "refractive_index_at_589_nm_by_polarisation": {"across c": 1.43, "along c": 1.45}, "birefringence_at_long_wavelengths": 0.019, "birefringence_at_589_nm": 0.02, "abbe_number": 83, "onset_of_direct_absorption_at_1_per_μm_eV": 5.1, "onset_above_band_gap_eV": 1.15, "onset_of_direct_absorption_at_10_per_μm_eV": 7.74, "direct_absorption_at_589_nm_per_μm": 0, "efficiency_of_an_ideal_solar_cell_0.5_μm_thick_by_direct_absorption_percent": 0.0}, "structure": {"cell": {"a": 7.06, "c": 8.781}, "sites": [["Cs", "1a", 0, 0, 0], ["Cs", "2d", "1/3", "2/3", 0.2283], ["Rb", "2d", "1/3", "2/3", 0.804], ["Pu", "1b", 0, 0, 0.5], ["F", "3e", 0.5, 0, 0], ["F", "6i", 0.1377, 0.8623, 0.6534]], "relaxed_in": "r²SCAN", "starting_structure": "a calculated one from the Alexandria database"}, "ground_state": {"method": "r²SCAN", "program": "dft", "energy_above_hull_meV_per_atom": 54, "magnetic_order": "ferromagnetic", "kind_of_order_is_decided_in_this_method": false}, "notes_on_the_results": {"notes": ["Every transition is moved up by 2.48 eV, which makes the least direct gap 3.95 eV, as in HSE06. That is also its band gap.", "The transition across r²SCAN's least direct gap, at L, is forbidden or nearly so: its Kane energy 2|p|²/m is under 0.01 eV. No transition at that point up to 3.0 eV higher has a mean Kane energy of 1 eV.", "Direct absorption that is under 1 per μm, but can still matter in a thick piece, begins at the least direct gap of 3.95 eV.", "Some polarisation reaches 1 per μm at 5.09 eV, but from 5.13 to 5.65 eV none does, and only at 5.66 eV do they all. By axis, it is first reached at 5.66 eV across c and 5.09 eV along c. In between, the strongest absorption falls back to 0.00 per μm, at 5.55 eV.", "Up to 11 eV, the mean ε₂, smoothed by 0.1 eV, has 5 peaks, of which the lowest in energy and the most prominent are 0.30 at 7.8 eV, 1.3 at 9.3 eV, 0.74 at 10.0 eV and 1.0 at 10.4 eV.", "The shift exceeds the gap that it corrects, so the strength of the absorption near the edge is uncertain. Where that absorption is strong, the index is uncertain too, even at long wavelengths. In a magnet one shift for all transitions is crude, and those within an ion's own shell, which colour many such crystals, are missing. With Pu, spin–orbit coupling could lower the edge by anything from almost nothing to about 1.2 eV, and no value from this spectrum is corrected for that. If p, d or f levels of Pu form a band edge, spin–orbit coupling mixes them, which can brighten a weak or forbidden transition, though not one that parity forbids, and can shrink the spread between polarisations. r²SCAN misplaces the f levels of Pu, so the transitions from or to them are unreliable.", "A weaker band lies below the main absorption, and the onset at 1 per μm may be either's.", "The remaining notes are on the crystal's structure and ground state.", "The ground state's moments on plutonium are the spins alone, without the orbital moments that spin–orbit coupling brings. The real moments on plutonium, and their order, may be quite different, or they may vanish.", "The magnetic order is undecided, since the lowest states are too close to rank with confidence. The spins lie 7.1 Å or more apart and hardly couple, so they would be paramagnetic at all but the lowest temperatures."]}, "run_times": {"this_property": ["HSE06 single point with band energies, 2 runs (15 atoms, 18 k-points, bands at 2 k-points, spin-polarised): 1.9 min each on 16 vCPUs (Intel Xeon).", "PBEsol+U single point, 2 runs (15 atoms, 9 k-points, spin-polarised): 7 to 8 s each on 4 vCPUs (AMD EPYC).", "PBEsol+U search for the lowest filling of the orbitals (15 atoms, 9 k-points, spin-polarised, light settings): 26 s on 4 vCPUs (AMD EPYC).", "r²SCAN single point with independent-particle optics, 2 runs (15 atoms, 144 k-points, spin-polarised): 24 s (1 k-point for the optics, 35 empty bands) and 7.5 min (81 empty bands, k·p interpolation between the k-points) on 16 vCPUs (Intel Xeon).", "Together these used 3.2 vCPU-hours."]}}